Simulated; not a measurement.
{"formula": "Zn2SiO4", "space_group": "Pnma", "property": "electronic permittivity and Born charges", "method": {"name": "HSE06 perturbation theory, with the ions held, on the structure from r²SCAN", "program": "dft", "known_error": "In our tests of HSE06 on 19 crystals without moments, the electronic permittivity was typically 2% from the measured one, and at worst 35% too low."}, "notes": ["The indices and the reflectance, at normal incidence, hold well below the gap and above the vibrations, and the polarisability is by Clausius and Mossotti's relation. A single permittivity is a mean over directions, and the single index and the reflectance follow from the mean electronic permittivity. The principal indices are listed lowest first, and the birefringence is their spread.", "Tensors have x along a and y in the plane of a and b, and a Born tensor is that of the atom at its site's listed position, with a row for each direction of the field. An element's sites are numbered in the structure's order.", "The structure's stability wasn't tested in HSE06.", "The remaining notes are on the crystal's structure and ground state.", "The measured crystal that matches it was made under high pressure, and may be only metastable at normal pressure.", "A real form can lie above another if it is made at high pressure or temperature. DFT can also misrank two forms, as r²SCAN puts rutile above anatase, and hcp Co above bcc.", "The gap in r²SCAN is typically 20 to 30% too narrow, by our tests."], "caution": "The crystal's structure or ground state is in some doubt; see the notes after the results.", "values": {"electronic_permittivity": 2.86, "refractive_index": 1.69, "principal_refractive_indices": [1.681, 1.694, 1.695], "birefringence": 0.014, "reflectance_below_the_gap": 0.066, "electronic_polarisability_Å3_per_formula_unit": 7.91, "electronic_permittivity_tensor": [[2.83, 0, 0], [0, 2.87, 0], [0, 0, 2.87]], "born_charges_e": [{"site": "Zn", "mean": 2.11, "tensor": [[2.0, -0.13, 0.01], [0.04, 2.2, 0.09], [0.06, -0.05, 2.13]]}, {"site": "Si", "mean": 3.03, "tensor": [[3.24, 0, 0.08], [0, 2.76, 0], [-0.11, 0, 3.1]]}, {"site": "O1", "mean": -1.83, "tensor": [[-2.47, 0, 0.32], [0, -1.88, 0], [0.23, 0, -1.15]]}, {"site": "O2", "mean": -1.82, "tensor": [[-1.16, 0, -0.25], [0, -1.9, 0], [-0.15, 0, -2.41]]}, {"site": "O3", "mean": -1.8, "tensor": [[-1.81, 0.39, 0.02], [0.48, -1.69, 0.37], [-0.03, 0.36, -1.9]]}]}, "measured": ["Measured on Zn2SiO4 (willemite, R-3): refractive index 1.691 (at 589 nm).", "Measured on Zn2SiO4 (willemite): refractive index 1.691 (natural mineral).", "Measured on Zn2SiO4 (willemite, R-3): refractive index 1.69 (at 589 nm, single value).", "Measured on Zn2SiO4 (willemite, R-3): size of the birefringence 0.03 (at 589 nm).", "Measured on Zn2SiO4 (phase not stated): size of the birefringence 0.009 (at 589 nm, biaxial form)."], "structure": {"cell": {"a": 10.277, "b": 6.659, "c": 5.064}, "sites": [["Zn", "8d", 0.156, 0.0004, 0.1757], ["Si", "4c", 0.4079, 0.25, 0.1768], ["O", "4c", 0.0607, 0.25, 0.2384], ["O", "4c", 0.3877, 0.25, 0.8568], ["O", "8d", 0.1628, 0.5498, 0.7951]], "relaxed_in": "r²SCAN", "starting_structure": "a measured one from the Crystallography Open Database"}, "ground_state": {"method": "r²SCAN", "program": "dft", "energy_above_hull_meV_per_atom": 14, "magnetic_order": "none"}, "notes_on_the_results": {"notes": ["The field's k-mesh was a little too coarse. So the response is corrected by two thirds of the change that r²SCAN shows from that mesh to a converged one, since HSE06's electronic permittivity changed by about that share in our tests. Uncorrected, its mean is 2.84.", "The remaining notes are on the crystal's structure and ground state.", "The crystal lies 14 meV per atom above another structure of this formula, a measured one (COD 9007627) in space group R-3."]}, "run_times": {"this_property": ["HSE06 single point (28 atoms, 8 k-points): 42 s on 16 vCPUs (AMD EPYC).", "HSE06 DFPT permittivity and Born charges with their ground state (28 atoms, 8 k-points): 5.8 min on 16 vCPUs (AMD EPYC).", "r²SCAN DFPT permittivity and Born charges with their ground state (28 atoms, 8 k-points): 27 s on 16 vCPUs (AMD EPYC).", "r²SCAN DFPT permittivity and Born charges with their ground state (28 atoms, 36 k-points, 144-point k-mesh for the field's response in a reduced basis): 61 s on one H100 GPU.", "Together these used 1.9 vCPU-hours and 61 s of an H100."]}}